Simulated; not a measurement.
{"formula": "RbNaMnS3", "space_group": "P-1", "property": "band gap", "method": {"name": "HSE06, without phonons or spin–orbit coupling", "program": "dft", "known_error": "In our tests HSE06 and r²SCAN disagreed on which magnets are half-metals, as on Co₂MnSi and Co₂FeSi, and we have no test of one spin's gap against measurement."}, "notes": ["HSE06 exaggerates a metal's splitting of the spins, and can make a half-metal of one that really has no such gap, or no moments.", "The calculation keeps the crystal's symmetry, so it could miss a gap that needs orbitals or charges to order, or atoms to pair.", "The remaining notes are on the crystal's structure and ground state.", "r²SCAN+rVV10 can give a metal moments that are too large, or that the real one lacks, and can choose the wrong order."], "caution": "The crystal's structure or ground state is in some doubt; see the notes after the results.", "values": {"band_gap_eV": 0.0, "gap_of_one_spin_eV": 3.09}, "structure": {"cell": {"a": 6.336, "b": 6.7, "c": 7.127, "alpha": 70.11, "beta": 85.04, "gamma": 80.83}, "sites": [["Rb", "2i", 0.2105, 0.1812, 0.0175], ["Na", "2i", 0.3243, 0.5152, 0.303], ["Mn", "2i", 0.2553, 0.9376, 0.5852], ["S", "2i", 0.0117, 0.7793, 0.4755], ["S", "2i", 0.3034, 0.6986, 0.8883], ["S", "2i", 0.4854, 0.1648, 0.618]], "relaxed_in": "r²SCAN+rVV10", "starting_structure": "a calculated one from the Alexandria database"}, "ground_state": {"method": "r²SCAN+rVV10", "program": "dft", "energy_above_hull_meV_per_atom": 74, "band_gap_eV": 0.0, "magnetic_order": "ferromagnetic", "kind_of_order_is_decided_in_this_method": false}, "notes_on_the_results": {"notes": ["The bands touch, cross or nearly do, so any gap is under 0.05 eV.", "The band edges aren't followed once the gap has closed, so how far the bands overlap or have crossed is unknown.", "It is a half-metal in HSE06: the minority spin has a gap of 3.09 eV, with the Fermi level about 0.7 eV above the gap's lower edge.", "In r²SCAN+rVV10 it is a half-metal too.", "The remaining notes are on the crystal's structure and ground state.", "The crystal's relaxation began in space group Cmcm with 12 atoms in the primitive cell, and didn't keep that symmetry.", "The magnetic order is undecided, since an order that lay near or below parallel spins in rougher runs has no final run on this structure.", "The ground state's bands, in r²SCAN+rVV10, touch or overlap only slightly, and that functional can close a real gap."]}, "run_times": {"this_property": ["HSE06 single point with band energies, 2 runs (12 atoms, 60 k-points, bands at 17 k-points, spin-polarised): 96 s to 2.2 min each on 16 vCPUs (Intel Xeon).", "PBEsol+U single point, 2 runs (12 atoms, 12 k-points, spin-polarised): 7 to 10 s each on 4 vCPUs (Intel Xeon).", "PBEsol+U search for the lowest filling of the orbitals (12 atoms, 12 k-points, spin-polarised, light settings): 10 s on 4 vCPUs (Intel Xeon).", "Together these used 62 vCPU-minutes."]}}